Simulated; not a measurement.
{"formula": "Hg3Bi4Sb2", "space_group": "P-1", "property": "relaxed structure and formation energy", "method": {"name": "r²SCAN+rVV10", "program": "our DFT code", "known_error": "On compounds with a large volume per atom in our tests, it missed measured formation enthalpies by 0.06 eV per atom and volumes by 1.7% on average. Its competing phases and elements may have used any of our builds. Put on one zero, their energies agreed within 0.13 meV per atom in nine of ten, but about one magnetic run in fifty ended in another state."}, "notes": ["A learned potential took the relaxation's first steps, and DFT finished it. No distortion of lower symmetry was looked for, except any that an order of spins or orbitals brings, so the crystal may be unstable against one.", "The hull is built from a list of measured and predicted phases of these elements, in the same method. Most of those were relaxed by a learned potential and then loosely by DFT, which in a few left the potential's cell as it was.", "Without spin–orbit coupling, which lowers free atoms of Tl, Pb, Bi and Po, the cohesive energy is too high.", "The states at the Fermi level are averaged over about 0.1 eV.", "A label such as Hg1 counts that element's sites, in the structure's order.", "Our list of phases has no other structure of this formula, so none was compared."], "values": {"formation_energy_eV_per_atom": 0.05, "energy_above_hull_meV_per_atom": null, "cohesive_energy_eV_per_atom": 1.95, "band_gap_eV": 0.0, "states_at_fermi_level_per_eV_per_atom": 0.29, "unenhanced_sommerfeld_coefficient_mJ_per_K2_per_mol_of_atoms": 0.67, "density_g_per_cm3": 10.11, "volume_Å3_per_atom": 30.67, "magnetic_order": "none", "formation_energy_with_spin_orbit_eV_per_atom": 0.062, "band_gap_with_spin_orbit_eV": 0.0, "states_at_fermi_level_with_spin_orbit_per_eV_per_atom": 0.36, "dimensions_of_bonding": 3, "is_polar": false, "nearest_neighbours_Å": {"Sb–Sb": 2.91, "Bi–Sb": 2.97, "Hg–Bi": 3.02, "Hg–Sb": 3.11}, "neighbours": {"Hg1": "3 Bi (2 at 3.02 and 1 at 3.23 Å), 1 Sb at 3.14 Å and 2 Hg at 3.26 and 3.28 Å", "Hg2": "2 Sb at 3.11 and 3.23 Å, 2 Bi at 3.17 and 3.32 Å and 2 Hg at 3.27 and 3.29 Å", "Hg3": "1 Sb at 3.14 Å, 3 Bi (1 at 3.19, 1 at 3.22 and 1 at 3.23 Å) and 2 Hg at 3.26 and 3.28 Å", "Bi1": "2 Hg at 3.02 and 3.23 Å, 1 Sb at 3.03 Å and 3 Bi (1 at 3.04, 1 at 3.24 and 1 at 3.50 Å)", "Bi2 and Bi3": "2 Sb (1 at 2.97 to 2.98 and 1 at 3.57 Å), 2 Hg at 3.02 to 3.32 Å and 2 Bi at 3.08 to 3.24 Å", "Bi4": "1 Sb at 3.03 Å, 3 Bi (1 at 3.04, 1 at 3.12 and 1 at 3.50 Å) and 2 Hg at 3.22 and 3.23 Å", "Sb1 and Sb2": "1 Sb at 2.91 to 2.95 Å, 3 Bi (2 at 2.97 to 3.03 and 1 at 3.57 Å) and 2 Hg at 3.11 to 3.23 Å"}, "lowest_mixture_of_other_formulas": null, "energy_above_that_mixture_meV_per_atom": null}, "structure": {"cell": {"a": 6.538, "b": 9.267, "c": 9.377, "alpha": 88.94, "beta": 80.73, "gamma": 79.89}, "sites": [["Hg", "2i", 0.0034, 0.3333, 0.171], ["Hg", "2i", 0.2468, 0.0145, 0.4959], ["Hg", "2i", 0.4964, 0.6723, 0.8326], ["Bi", "2i", -0.0216, 0.3429, 0.8296], ["Bi", "2i", -0.0149, 0.0101, 0.1653], ["Bi", "2i", 0.4287, 0.6741, 0.5026], ["Bi", "2i", 0.4451, 0.3315, 0.833], ["Sb", "2i", -0.0212, 0.6609, 0.4968], ["Sb", "2i", 0.4445, 0.9992, 0.1564]], "relaxed_in": "r²SCAN+rVV10", "before_relaxation": {"source": "a calculated one from the Alexandria database", "space_group": "P-1", "cell": {"a": 6.631, "b": 9.492, "c": 9.513, "alpha": 87.35, "beta": 89.04, "gamma": 88.12}, "sites": [["Hg", "2i", 0.004, 0.3394, 0.1698], ["Hg", "2i", 0.2496, 0.0121, 0.509], ["Hg", "2i", 0.4953, 0.6689, 0.8407], ["Bi", "2i", 0.0127, 0.328, 0.8238], ["Bi", "2i", 0.0209, 0.0071, 0.1616], ["Bi", "2i", 0.4665, 0.6622, 0.5074], ["Bi", "2i", 0.4786, 0.3232, 0.8257], ["Sb", "2i", 0.0111, 0.652, 0.4977], ["Sb", "2i", 0.4776, 0.9987, 0.1517]]}}, "notes_on_the_results": {"notes": ["The values with spin–orbit coupling rest on a further run, with no atom moved. All the others leave it out. In our tests on six compounds, our DFT code and VASP differed by 0.01 eV per atom on average in the coupling's effect on the formation energy. The coupling's change in the states at the Fermi level is only rough, above all near a band's edge, since its tetrahedra aren't corrected for the bands' curvature.", "The formation energy is relative to solid Hg, rhombohedral Bi and rhombohedral Sb.", "No lower state came from starting with parallel spins.", "Its electrons could fill whole bands, but these overlap the next by at least 0.97 eV."]}, "run_times": {"relaxation_and_ground_state": ["The learned potential PET-MAD, first guess at the structure, which DFT may not use (18 atoms): 10 s on 4 vCPUs (Intel Xeon).", "Our DFT code, r²SCAN+rVV10 single point, 3 runs (18 atoms): from 30 s (60 k-points, light settings) to 54 s (60 k-points, spin-polarised, light settings) on 4 vCPUs, summing to 1.9 min.", "Our DFT code, r²SCAN+rVV10 single point (18 atoms, 60 k-points, spin-polarised, light settings): 3 s on one H100 GPU.", "Our DFT code, r²SCAN+rVV10 relaxation, 2 runs (18 atoms): 89 s (64 k-points, 18 steps) and 1.8 min (180 k-points, 10 steps) on 16 vCPUs (AMD EPYC).", "Our DFT code, r²SCAN+rVV10 relaxation (18 atoms, 80 k-points, 12 steps): 8 s on one H100 GPU.", "Our DFT code, r²SCAN+rVV10 single point with band energies (18 atoms, 90 k-points, bands at 250 k-points): 4 s on one H100 GPU.", "Our DFT code, r²SCAN+rVV10 single point with density of states (18 atoms, 40 k-points, 320-point k-mesh for the density of states): 4 s on one H100 GPU.", "Our DFT code, r²SCAN+rVV10+SOC single point with density of states (18 atoms, 40 k-points, 320-point k-mesh for the density of states): 7 s on one H100 GPU.", "Together these used 61 vCPU-minutes and 26 s of an H100."]}}